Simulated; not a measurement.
{"formula": "ErAu2", "space_group": "I4/mmm", "property": "relaxed structure and ground state", "method": {"name": "rev-vdW-DF2", "program": "VASP 6.6.1", "in_general": "The crystal is relaxed with density functional theory in VASP, a plane-wave PAW code, using rev-vdW-DF2, a nonlocal van der Waals functional, with spin. DFT starts from a learned potential's guess (PET-MAD or PET-OMat) where that lies near the starting structure, and from the starting structure too where the guess goes far. A few collinear magnetic orders are tried wherever a moment survives, and the relaxation keeps the starting symmetry unless such an order lowers it. All this is at 0 K, for perfectly ordered crystals, without zero-point energy, spin–orbit coupling or a Hubbard U. VASP gives the energies, forces and stresses, and our own optimiser moves the atoms and the cell, with the stress corrected for the finite cutoff.", "caveats": ["Holding 4f in the core can leave false steps in formation energy against La and Lu, which keep it in the valence. We haven't measured them in rev-vdW-DF2. A frozen 4f shell overstates the lanthanides' contraction. In our r²SCAN tests against measured cells, insulators' volumes were typically 2% too large with Pr or Nd and 1 to 2% too small with Dy to Tm, against 0.5% too large with Y, La or Lu.", "Our PAW files hold the 4f electrons of Er in the core, as those of a trivalent ion, so its 4f moments and levels are left out unless a method treats that shell by name."]}, "notes": ["Er is calculated as trivalent, with its 4f electrons held in the core, so their moment and levels are left out.", "Holding 4f in the core can leave false steps in formation energy against La and Lu, which keep it in the valence. We haven't measured them in rev-vdW-DF2. A frozen 4f shell overstates the lanthanides' contraction. In our r²SCAN tests against measured cells, insulators' volumes were typically 2% too large with Pr or Nd and 1 to 2% too small with Dy to Tm, against 0.5% too large with Y, La or Lu."], "structure": {"cell": {"a": 3.682, "c": 8.945}, "sites": [["Er", "2a", 0, 0, 0], ["Au", "4e", 0, 0, 0.3353]], "relaxed_in": "rev-vdW-DF2", "starting_structure": "a measured one from the Crystallography Open Database", "before_relaxation": {"space_group": "I4/mmm", "cell": {"a": 3.662, "c": 8.92}, "sites": [["Er", "2a", 0, 0, 0], ["Au", "4e", 0, 0, 0.333]]}}, "values": {"volume_Å3_per_atom": 20.21, "density_g_per_cm3": 15.37, "formation_energy_eV_per_atom": -0.931, "band_gap_eV": 0.0, "magnetic_order_without_4f_moments": "none"}, "measured": ["Measured at an unlisted temperature: a = 3.662 Å and c = 8.920 Å (Atoji, The Journal of Chemical Physics, 1972; COD 1510393). The relaxed volume is 1.4% larger. In the measured cell, the relaxed fractional coordinates put every atom within 0.03 Å of its measured place."], "notes_on_the_results": {"notes": ["Relaxed ErAu₂: space group I4/mmm, 3 atoms in the primitive cell, 20.21 Å³ per atom, 15.37 g/cm³", "Neighbours: Er has 10 Au (8 at 2.99 and 2 at 3.00 Å). Au has 5 Au (1 at 2.95 and 4 at 3.02 Å) and 5 Er (4 at 2.99 and 1 at 3.00 Å). The shortest Er–Er distance is 3.68 Å.", "Formation energy: −0.931 eV per atom, from hcp Er (space group P6_3/mmc) and fcc Au (space group Fm-3m).", "Magnetism: no moments. No lower state came from starting with parallel spins. Er's 4f moment is left out, since its 4f electrons are held in the core.", "Band gap (rev-vdW-DF2): none, so it is a metal. The density of states at the Fermi level, averaged over about 0.1 eV, is 0.35 per eV per atom."]}, "run_times": {"this_calculation": ["VASP, rev-vdW-DF2 single point, 3 runs (3 atoms, light settings): from 18 s (400 k-points) to 37 s (400 k-points, spin-polarised) on 16 vCPUs, summing to 74 s.", "The learned potential PET-OMat, finite-difference Hessian to precondition DFT's relaxation, 2 runs (3 atoms): 9 to 10 s each on 4 vCPUs (Intel Xeon).", "VASP, rev-vdW-DF2 relaxation, 2 runs (3 atoms, 3 steps): 66 s (400 k-points) and 2.9 min (1,944 k-points) on 16 vCPUs (Intel Xeon).", "VASP, rev-vdW-DF2 single point with band energies (3 atoms, 864 k-points, bands at 153 k-points): 50 s on 16 vCPUs (AMD EPYC).", "Together these used 98 vCPU-minutes."]}}